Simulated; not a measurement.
{"formula": "GaOF", "space_group": "P4_12_12", "property": "orbital make-up of the electronic states", "method": {"name": "r²SCAN, with Löwdin's projections of the states", "program": "our DFT code", "known_error": "In our tests on 61 crystals, our DFT code and VASP agreed within 0.05 eV on a centre and 1 point on a share nine times in ten, but another choice of orbitals often changes a share by 10 to 60% of itself, and typically moves a centre by 0.1 eV, or by 0.3 for an early metal's d and 0.7 for a metal's p."}, "notes": ["Our DFT code projects the states on free atoms' orbitals, made orthogonal by Löwdin's method, and our own script averages over energy, so counts and shares are approximate.", "A shell's centre is the mean energy of the middle 80% of its filled states, over all its element's atoms, and its marks are the means around their 10% and 90% points. Its count includes its share of the bonds, so a formally empty shell has one too.", "What a shell has below the lowest energy that is counted, as in the 2s bands of N, O and F, is left out, so its count can be short.", "Energies are from the valence-band top, and states are counted down to −12 eV, or −17 for Ga 4s. A shell may have gaps between its marks, so its centre is a mean and needn't be a level. Weight in a distant band can pull a mark far out, and the centre too.", "The shares of the highest filled and the lowest empty state are means over any states that are degenerate with them. Those within 0.3 eV can differ, since a flatter band nearby can outweigh that state.", "The rest of the states lies in shells that aren't named, such as most elements' outer s, or in no orbital, as between the atoms.", "The remaining notes are on the crystal's structure and ground state.", "The gap in r²SCAN is typically 20 to 30% too narrow, by our tests."], "structure": {"cell": {"a": 4.886, "c": 5.604}, "sites": [["Ga", "4a", 0.0648, 0.0648, 0], ["O", "4a", 0.3328, 0.3328, 0], ["F", "4a", 0.6895, 0.6895, 0]], "relaxed_in": "r²SCAN", "starting_structure": "a calculated one, made by putting other elements into a structure from the Materials Project or the Crystallography Open Database and relaxing it with the learned potential PET-OMat"}, "values": {"filled_shells": {"Ga 4s": {"electrons_per_atom": 0.5, "centre_eV": -5.74, "lower_mark_eV": -7.1, "upper_mark_eV": -3.0}, "Ga 4p": {"electrons_per_atom": 0.7, "centre_eV": -3.64, "lower_mark_eV": -5.4, "upper_mark_eV": -1.6}, "O 2p": {"electrons_per_atom": 5.0, "centre_eV": -1.99, "lower_mark_eV": -5.4, "upper_mark_eV": -0.3}, "F 2p": {"electrons_per_atom": 5.5, "centre_eV": -3.52, "lower_mark_eV": -5.5, "upper_mark_eV": -1.9}}, "shares_within_0.3_eV_of_the_valence_band_top_percent": {"O 2p": 92, "F 2p": 5, "Ga 4p": 1, "the rest": 2}, "shares_within_0.3_eV_of_the_conduction_band_bottom_percent": {"Ga 4s": 65, "Ga 4p": 4, "F 2p": 3, "O 2p": 2, "the rest": 26}, "shares_of_the_highest_filled_state_percent": {"O 2p": 94, "F 2p": 4, "Ga 4p": 1, "the rest": 1}, "shares_of_the_lowest_empty_state_percent": {"Ga 4s": 70, "F 2p": 3, "the rest": 26}}, "ground_state": {"method": "r²SCAN", "program": "our DFT code", "energy_above_hull_meV_per_atom": 14, "magnetic_order": "none"}, "run_times": {"this_property": ["Our DFT code, r²SCAN single point with density of states (12 atoms, 5×5×5 k-mesh, 1,440-point k-mesh for the density of states): 14 s on 16 vCPUs (AMD EPYC)."]}}